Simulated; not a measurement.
{"formula": "RbInVCl6", "space_group": "P-31c", "property": "altermagnetism and spin splitting", "method": {"name": "r²SCAN+U+rVV10 (U = 1 eV on V)", "program": "dft", "known_error": "Its classing of a given order agreed with a second analysis for all 137 antiferromagnets in our tests, so it is as sure as the calculated order and structure."}, "notes": ["These values belong to the calculated collinear order, which may well not be the real one, and another order would have others.", "The remaining notes are on the crystal's structure and ground state.", "In our tests on five chlorides and bromides, the gap in r²SCAN with a U was up to 1.5 eV too narrow.", "r²SCAN+U+rVV10 can choose the wrong magnetic order, or give one to a crystal that really has none."], "structure": {"cell": {"a": 6.488, "c": 14.495}, "sites": [["Rb", "2b", 0, 0, 0], ["In", "2c", "1/3", "2/3", 0.25], ["V", "2d", "2/3", "1/3", 0.25], ["Cl", "12i", 0.0048, 0.3681, 0.6515]], "relaxed_in": "r²SCAN+U+rVV10 (U = 1 eV on V)", "starting_structure": "a calculated one from the Alexandria database"}, "values": {"is_altermagnet": false, "largest_spin_moment_within_a_sphere_μB": 2.47}, "ground_state": {"method": "r²SCAN+U+rVV10", "program": "dft", "energy_above_hull_meV_per_atom": 13, "magnetic_order": "antiferromagnetic"}, "notes_on_the_results": {"notes": ["In the calculated order, spins are opposed in 2/3 of the V–V pairs at 6.49 Å and in half at 8.16 Å. The real crystal's pattern can be another.", "It isn't an altermagnet, since a translation takes one spin's atoms to the other's, which makes the two spins' bands the same at every k-point. None of the orders that were searched is one."]}}